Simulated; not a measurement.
{"formula": "CsNb4Br11", "space_group": "Pmma", "property": "band gap", "method": {"name": "HSE06, without phonons or spin–orbit coupling, but for the values that name the coupling", "program": "dft", "known_error": "We have no test on such crystals, and in our tests on other compounds of early transition metals HSE06 was usually wider than the measured gap, mostly an edge of absorption, by 0.4 to 1.0 eV."}, "notes": ["Coordinates of k are in the reciprocal axes of the conventional cell."], "structure": {"cell": {"a": 16.961, "b": 7.289, "c": 7.014}, "sites": [["Cs", "2e", 0.25, 0, 0.4954], ["Nb", "4g", 0, 0.2934, 0], ["Nb", "4j", 0.1388, 0.5, 0.8787], ["Br", "2f", 0.25, 0.5, 0.584], ["Br", "4i", 0.0849, 0, 0.1379], ["Br", "4j", 0.0873, 0.5, 0.2224], ["Br", "4k", 0.25, 0.2623, 0.0137], ["Br", "8l", 0.0778, 0.245, 0.6777]], "relaxed_in": "r²SCAN+rVV10", "starting_structure": "a measured one from the Crystallography Open Database"}, "values": {"band_gap_eV": 1.09, "gap_type": "indirect", "valence_top_at": "Γ", "conduction_bottom_at": "zone-boundary point k = (0, 0, 0.5)", "least_direct_gap_eV": 1.14, "least_direct_gap_at": "zone-boundary point k = (0, 0, 0.5)", "band_gap_with_spin_orbit_eV": 1.08}, "ground_state": {"method": "r²SCAN+rVV10", "program": "dft", "energy_above_hull_meV_per_atom": 0, "band_gap_eV": 0.47, "magnetic_order": "none"}, "notes_on_the_results": {"notes": ["The gap with spin–orbit coupling is HSE06's, less the 0.01 eV that the coupling takes from the gap in r²SCAN on this structure."]}, "run_times": {"this_property": ["HSE06 single point with band energies (32 atoms, 12 k-points, bands at 7 k-points): 34 s on 32 vCPUs (AMD EPYC).", "r²SCAN single point (32 atoms, 12 k-points): 16 s on 4 vCPUs (AMD EPYC).", "r²SCAN single point (32 atoms, 60 k-points): 17 s on 16 vCPUs (AMD EPYC).", "r²SCAN single point with band energies, 2 runs (32 atoms, 36 k-points): 22 s (bands at 21 k-points) and 27 s (bands at 39 k-points) on 16 vCPUs (AMD EPYC).", "r²SCAN+SOC single point with band energies (32 atoms, 18 k-points, with a search for the band edges over many further k-points): 52 s on 16 vCPUs (AMD EPYC).", "Together these used 51 vCPU-minutes.", "Of these, the runs added for a study of the band edges with spin–orbit coupling (methods run: r²SCAN, r²SCAN+SOC) used 33 vCPU-minutes.", "A calculation may also rest on runs that weren't added for it."]}}